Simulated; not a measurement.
{"material": "amorphous Mg₀.₈Sc₀.₂O₁.₁ on GaN", "family": "amorphous insulators on GaN and silicon carbide", "design": {"channel": "GaN", "host": "Mg", "guest": "Sc", "share": 0.2, "nitrogen": 0}, "what": "one cell of amorphous Mg₀.₈Sc₀.₂O₁.₁", "formula": "Mg48Sc12O66", "method": "Quenched from the melt with the learned potential PET-MAD, which also gave the vibrations, and relaxed with its cell in r²SCAN (our DFT code). The gap with vibrations is from one snapshot, so its difference from the gap at rest is noisy. A gap is at Γ. It passes over one filled level for every 20 anions, and up to as many empty ones that are spread over fewer than ten atoms. The optical permittivity is from r²SCAN in VASP.", "check_against_measurements": {"summary": "Barriers for holes were compared with 18 photoemission values from three groups, mostly of simple oxides on GaN. A change of insulator within one group's values was 0.63 eV off, against 1.03 eV for predicting no change, but among the metal oxides alone it was hardly better than predicting no change. Barriers for electrons failed the same check (1.6 eV off, no better than no change), and oxynitrides, the interface's own dipole and the other properties are unchecked.", "properties": {"barrier for holes": {"bar": "missed, with an error in a change of 0.63 eV, where 0.5 was allowed and predicting no change gives 1.03", "least_change_taken_as_resolved": "0.65 eV"}}, "failed": {"barrier for electrons": "an error in a change of 1.63 eV, against a bar of 0.50 and 1.60 for predicting no change"}}, "known_limit": "Against 12 measured cases on GaN and SiC, ten of this method's conduction edges were within about 0.8 eV, as often high as low. MgO's was about 3 eV too low, and that of an oxide of Al and Ti 1.5 eV too high. So a change in the barrier for electrons between insulators was no better than predicting none.", "caveats": ["By our own rule, a cell is partly crystallised if its cations' strongest Bragg peak is over half a perfect crystal's. Glassy ones have 0.15 to 0.4 of it, and some lie between.", "The hybrid's gaps of these glasses can miss those of real films by about 2 eV either way. Silica's is 9.9 eV against a measured 8.9 (Afanas'ev and Stesmans, 2000), and MgO's barriers on GaN are 2.3 eV for holes and 0.1 for electrons, against a measured 1.2 and 2.8 (Supardan and colleagues, 2019)."], "quench_ps": 13.8, "partly_crystallised": false, "density_g_cm3": 3.116, "optical_permittivity_zz": 3.161, "gap_ev": {"r2scan": 3.761, "hse06": 4.717, "dielectric_dependent_pbe0": 6.061, "dielectric_dependent_pbe0_with_vibrations": 5.946}, "cations": {"Mg": {"anions_around": 4.667, "median_bond_angstrom": 2.018}, "Sc": {"anions_around": 5.583, "median_bond_angstrom": 2.104}}, "largest_force_left_ev_angstrom": 0.015, "structure_from_learned_potential": {"lattice_angstrom": [[11.383, 0.0, 0.0], [0.0, 11.383, 0.0], [0.0, 0.0, 11.383]], "sites_fractional": [["O", 0.0132, 0.3072, 0.4016], ["Mg", 0.2651, 0.5346, 0.0294], ["O", 0.7314, 0.8253, 0.0818], ["Mg", 0.7457, 0.3432, 0.6899], ["O", 0.6756, 0.6561, 0.9014], ["O", 0.3871, 0.8728, 0.4884], ["O", 0.2188, 0.9812, 0.6783], ["O", 0.4904, 0.0592, 0.7251], ["Mg", 0.4919, 0.489, 0.0723], ["Mg", 0.3926, 0.1924, 0.3594], ["O", 0.6443, 0.2965, 0.0843], ["O", 0.3175, 0.2261, 0.8742], ["O", 0.0448, 0.0655, 0.4966], ["O", 0.579, 0.2952, 0.7054], ["Mg", 0.2837, 0.8355, 0.7308], ["O", 0.5278, 0.1022, 0.9918], ["Mg", 0.3579, 0.51, 0.3591], ["O", 0.0725, 0.1471, 0.8103], ["Mg", 0.0463, 0.2918, 0.7284], ["Mg", 0.6176, 0.5116, 0.832], ["Mg", 0.1546, 0.2544, 0.9409], ["Mg", 0.6003, 0.9338, 0.1275], ["Mg", 0.5836, 0.6531, 0.303], ["Mg", 0.1219, 0.442, 0.3767], ["Mg", 0.2266, 0.5311, 0.6222], ["Mg", 0.5191, 0.9591, 0.8673], ["O", 0.7819, 0.4278, 0.3036], ["Mg", 0.8959, 0.1186, 0.8212], ["Mg", 0.781, 0.8168, 0.2504], ["Mg", 0.1809, 0.9391, 0.2101], ["O", 0.0532, 0.8259, 0.5475], ["O", 0.3137, 0.9793, 0.9045], ["O", 0.7795, 0.4729, 0.7917], ["O", 0.4115, 0.6357, 0.9983], ["Mg", 0.7777, 0.1705, 0.0602], ["O", 0.0971, 0.5902, 0.0239], ["O", 0.6912, 0.9047, 0.8178], ["O", 0.3919, 0.2122, 0.174], ["O", 0.638, 0.0072, 0.5381], ["Mg", 0.854, 0.3775, 0.9095], ["Sc", 0.801, 0.6556, 0.0619], ["O", 0.0238, 0.628, 0.7675], ["O", 0.7649, 0.2314, 0.88], ["O", 0.2676, 0.5024, 0.8464], ["Mg", 0.6972, 0.0663, 0.356], ["Mg", 0.4476, 0.7014, 0.5689], ["Mg", 0.1354, 0.0101, 0.9001], ["Mg", 0.7559, 0.9184, 0.6568], ["O", 0.2192, 0.5658, 0.4418], ["Mg", 0.4258, 0.9418, 0.3205], ["O", 0.8788, 0.0306, 0.672], ["O", 0.5103, 0.4081, 0.9173], ["O", 0.5187, 0.3072, 0.4573], ["Sc", 0.8238, 0.8917, 0.9348], ["O", 0.7809, 0.2028, 0.4162], ["Sc", 0.5325, 0.1626, 0.5871], ["O", 0.4925, 0.5797, 0.4403], ["O", 0.5037, 0.8603, 0.007], ["Sc", 0.0755, 0.753, 0.9161], ["Mg", 0.6588, 0.8521, 0.4377], ["O", 0.3574, 0.4148, 0.6372], ["Mg", 0.2661, 0.3071, 0.547], ["Mg", 0.9554, 0.4056, 0.5418], ["Mg", 0.2886, 0.3381, 0.1908], ["O", 0.1813, 0.3718, 0.0693], ["O", 0.8967, 0.2824, 0.6461], ["Sc", 0.115, 0.1565, 0.3655], ["O", 0.8972, 0.7304, 0.9425], ["Mg", 0.8484, 0.6295, 0.8102], ["O", 0.0363, 0.5177, 0.2515], ["O", 0.4568, 0.8156, 0.7537], ["O", 0.2568, 0.3213, 0.3661], ["O", 0.3515, 0.1601, 0.5636], ["O", 0.8159, 0.9218, 0.3823], ["O", 0.2833, 0.6916, 0.6303], ["Mg", 0.7241, 0.4301, 0.147], ["O", 0.1592, 0.1094, 0.045], ["O", 0.5767, 0.8352, 0.2824], ["O", 0.8118, 0.729, 0.6715], ["Mg", 0.9761, 0.694, 0.6187], ["Mg", 0.5578, 0.1701, 0.1692], ["Sc", 0.7388, 0.6248, 0.5447], ["O", 0.6261, 0.5824, 0.1417], ["Mg", 0.6837, 0.3464, 0.4175], ["O", 0.0199, 0.9003, 0.8365], ["O", 0.9175, 0.571, 0.505], ["O", 0.8972, 0.7002, 0.2044], ["O", 0.8495, 0.4843, 0.0437], ["Sc", 0.3443, 0.0994, 0.0403], ["Mg", 0.6181, 0.7456, 0.7593], ["Mg", 0.3724, 0.3754, 0.8093], ["O", 0.0232, 0.3673, 0.8867], ["Mg", 0.0448, 0.9676, 0.6673], ["Mg", 0.1972, 0.7397, 0.471], ["Mg", 0.8802, 0.2851, 0.2984], ["Mg", 0.8806, 0.576, 0.3298], ["O", 0.2444, 0.7498, 0.8707], ["O", 0.1437, 0.8273, 0.0728], ["O", 0.2624, 0.0595, 0.3568], ["Mg", 0.8882, 0.1442, 0.5422], ["Mg", 0.3237, 0.0967, 0.757], ["Sc", 0.3283, 0.8289, 0.0107], ["O", 0.524, 0.0867, 0.3318], ["Mg", 0.5675, 0.7098, 0.0221], ["O", 0.7008, 0.0689, 0.1783], ["O", 0.8856, 0.0489, 0.9873], ["Sc", 0.5855, 0.2454, 0.905], ["Sc", 0.5185, 0.4445, 0.5798], ["O", 0.9218, 0.2602, 0.1328], ["Mg", 0.5058, 0.9189, 0.6181], ["Mg", 0.0001, 0.105, 0.1069], ["O", 0.365, 0.4896, 0.1885], ["O", 0.5242, 0.5846, 0.7067], ["Sc", 0.0199, 0.4364, 0.0982], ["Mg", 0.1012, 0.514, 0.859], ["O", 0.1247, 0.8086, 0.3206], ["O", 0.7348, 0.6856, 0.3808], ["Mg", 0.0713, 0.6971, 0.1838], ["Mg", 0.373, 0.6416, 0.8163], ["Mg", 0.2754, 0.007, 0.5203], ["O", 0.6119, 0.7742, 0.5796], ["O", 0.7003, 0.45, 0.5545], ["O", 0.0368, 0.038, 0.26], ["Sc", 0.9969, 0.9142, 0.4003], ["O", 0.346, 0.9488, 0.1559], ["O", 0.1206, 0.3896, 0.608]]}, "structure_after_r2scan": {"lattice_angstrom": [[11.463, -0.044, -0.015], [-0.044, 11.497, 0.006], [-0.015, 0.006, 11.168]], "sites_fractional": [["O", 0.0127, 0.3041, 0.4008], ["Mg", 0.2638, 0.5385, 0.0314], ["O", 0.733, 0.8229, 0.0844], ["Mg", 0.7445, 0.338, 0.6931], ["O", 0.6774, 0.6576, 0.9024], ["O", 0.3691, 0.8771, 0.4921], ["O", 0.2135, 0.9859, 0.6889], ["O", 0.4899, 0.0529, 0.716], ["Mg", 0.4883, 0.499, 0.0705], ["Mg", 0.3883, 0.1945, 0.3606], ["O", 0.6485, 0.2931, 0.0859], ["O", 0.3137, 0.2284, 0.8714], ["O", 0.0509, 0.065, 0.4964], ["O", 0.5774, 0.289, 0.7019], ["Mg", 0.2886, 0.839, 0.725], ["O", 0.5255, 0.1075, 0.9878], ["Mg", 0.3556, 0.5082, 0.3614], ["O", 0.0659, 0.1522, 0.814], ["Mg", 0.0434, 0.2955, 0.7306], ["Mg", 0.6196, 0.5141, 0.8336], ["Mg", 0.1531, 0.2535, 0.9433], ["Mg", 0.6039, 0.9301, 0.1331], ["Mg", 0.5811, 0.6542, 0.3034], ["Mg", 0.1218, 0.4426, 0.3816], ["Mg", 0.228, 0.5319, 0.6238], ["Mg", 0.5193, 0.9599, 0.8654], ["O", 0.7843, 0.4247, 0.3035], ["Mg", 0.8933, 0.1192, 0.8211], ["Mg", 0.791, 0.8122, 0.2512], ["Mg", 0.1807, 0.9405, 0.2071], ["O", 0.0565, 0.8268, 0.5514], ["O", 0.3206, 0.9814, 0.9038], ["O", 0.7784, 0.4712, 0.7932], ["O", 0.4115, 0.6424, 0.9983], ["Mg", 0.7754, 0.1671, 0.0622], ["O", 0.0976, 0.5905, 0.0243], ["O", 0.6931, 0.9041, 0.8165], ["O", 0.3936, 0.2149, 0.1753], ["O", 0.6402, 0.0003, 0.5346], ["Mg", 0.8539, 0.3762, 0.9121], ["Sc", 0.8015, 0.6543, 0.061], ["O", 0.0243, 0.6293, 0.7652], ["O", 0.7642, 0.2324, 0.8767], ["O", 0.2671, 0.5064, 0.8463], ["Mg", 0.695, 0.0636, 0.3619], ["Mg", 0.4533, 0.6879, 0.5747], ["Mg", 0.1442, 0.0136, 0.8851], ["Mg", 0.7552, 0.9229, 0.6535], ["O", 0.2192, 0.5704, 0.4415], ["Mg", 0.4219, 0.9444, 0.3251], ["O", 0.8798, 0.0307, 0.6696], ["O", 0.5107, 0.411, 0.9187], ["O", 0.5189, 0.3062, 0.4528], ["Sc", 0.8272, 0.889, 0.9321], ["O", 0.7805, 0.2008, 0.4171], ["Sc", 0.5313, 0.1566, 0.5772], ["O", 0.4934, 0.5744, 0.4394], ["O", 0.5063, 0.864, 0.0095], ["Sc", 0.077, 0.7548, 0.917], ["Mg", 0.6636, 0.8465, 0.4357], ["O", 0.3571, 0.4156, 0.6357], ["Mg", 0.2629, 0.3074, 0.5497], ["Mg", 0.9508, 0.4047, 0.5404], ["Mg", 0.2919, 0.3405, 0.1902], ["O", 0.1802, 0.3709, 0.0715], ["O", 0.8958, 0.2817, 0.6468], ["Sc", 0.112, 0.1567, 0.3582], ["O", 0.8986, 0.7287, 0.9417], ["Mg", 0.8505, 0.6267, 0.8083], ["O", 0.0365, 0.5164, 0.2543], ["O", 0.4594, 0.813, 0.7549], ["O", 0.2579, 0.3272, 0.3674], ["O", 0.3474, 0.1623, 0.5646], ["O", 0.8206, 0.9178, 0.3841], ["O", 0.2909, 0.6882, 0.6351], ["Mg", 0.7198, 0.4314, 0.1472], ["O", 0.1607, 0.1054, 0.0432], ["O", 0.5691, 0.8346, 0.2865], ["O", 0.81, 0.7266, 0.6691], ["Mg", 0.9747, 0.6934, 0.614], ["Mg", 0.557, 0.1704, 0.1729], ["Sc", 0.7367, 0.6193, 0.5436], ["O", 0.6253, 0.5826, 0.1421], ["Mg", 0.6842, 0.3427, 0.4161], ["O", 0.0172, 0.9035, 0.8427], ["O", 0.9144, 0.5684, 0.5047], ["O", 0.9026, 0.6983, 0.2042], ["O", 0.8488, 0.4844, 0.0469], ["Sc", 0.3448, 0.0998, 0.041], ["Mg", 0.6218, 0.7471, 0.7583], ["Mg", 0.3696, 0.3788, 0.8122], ["O", 0.0223, 0.3722, 0.8894], ["Mg", 0.041, 0.9644, 0.6688], ["Mg", 0.2082, 0.7458, 0.4734], ["Mg", 0.8793, 0.2832, 0.2959], ["Mg", 0.8816, 0.5724, 0.3276], ["O", 0.2435, 0.7566, 0.8678], ["O", 0.1494, 0.8221, 0.0758], ["O", 0.2585, 0.0665, 0.3542], ["Mg", 0.8943, 0.1458, 0.5403], ["Mg", 0.3308, 0.1016, 0.7528], ["Sc", 0.331, 0.8316, 0.0104], ["O", 0.5197, 0.0889, 0.3461], ["Mg", 0.5699, 0.7152, 0.0224], ["O", 0.695, 0.0678, 0.1827], ["O", 0.8775, 0.047, 0.9874], ["Sc", 0.5864, 0.2492, 0.9068], ["Sc", 0.5199, 0.4367, 0.5803], ["O", 0.9245, 0.2562, 0.1292], ["Mg", 0.5035, 0.9124, 0.6113], ["Mg", 0.9996, 0.1015, 0.0996], ["O", 0.3632, 0.493, 0.1871], ["O", 0.5293, 0.5812, 0.7041], ["Sc", 0.0206, 0.4365, 0.0982], ["Mg", 0.1013, 0.5165, 0.8581], ["O", 0.1272, 0.8117, 0.3227], ["O", 0.7345, 0.6842, 0.3774], ["Mg", 0.0751, 0.6954, 0.1879], ["Mg", 0.3702, 0.6471, 0.8146], ["Mg", 0.2613, 0.014, 0.5224], ["O", 0.6081, 0.77, 0.5755], ["O", 0.7007, 0.4454, 0.5543], ["O", 0.0345, 0.0348, 0.2565], ["Sc", 0.0009, 0.9135, 0.4001], ["O", 0.3462, 0.952, 0.157], ["O", 0.1186, 0.3926, 0.607]]}, "run_times": ["r²SCAN and HSE06 on the channel's crystal in our DFT code (4 atoms): 11 s on 16 vCPUs (Intel Xeon).", "melt, quench and vibrations of the glass with PET-MAD, 6 runs (126 atoms): 2,825 to 3,053 s each on 4 vCPUs (AMD EPYC).", "r²SCAN relaxation of the glass in our DFT code, 6 runs (126 atoms): 140 to 353 s each on 16 vCPUs (AMD EPYC, Intel Xeon).", "levels of the glass in our DFT code, once with HSE06 and twice with dielectric-dependent PBE0, 6 runs (126 atoms): 405 to 973 s each on 16 vCPUs (AMD EPYC, Intel Xeon).", "melt and quench of the insulator on the channel with PET-MAD, 10 runs (303 atoms): 1,013 to 1,611 s each on 16 vCPUs (AMD EPYC, Intel Xeon).", "r²SCAN relaxation of the stack in our DFT code, 10 runs (393 atoms): 313 to 518 s each on 16 vCPUs (AMD EPYC, Intel Xeon)."]}